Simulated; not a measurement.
{"formula": "Sc4Sb2AsP", "space_group": "P2/m", "property": "band gap", "method": {"name": "HSE06, without phonons or spin–orbit coupling, but for the values that name the coupling", "program": "dft", "known_error": "In our tests HSE06 closed several narrow gaps, of up to 0.3 eV, and an optical one of 0.75 eV. A zero can also be false where the real crystal has a lower symmetry."}, "values": {"band_gap_eV": 0.0, "band_gap_with_spin_orbit_eV": 0.0}, "structure": {"cell": {"a": 6.847, "b": 3.953, "c": 6.996, "beta": 109.06}, "sites": [["Sc", "2m", 0.2461, 0, 0.7262], ["Sc", "2n", 0.2624, 0.5, 0.276], ["Sb", "1a", 0, 0, 0], ["Sb", "1e", 0.5, 0.5, 0], ["As", "1f", 0, 0.5, 0.5], ["P", "1g", 0.5, 0, 0.5]], "relaxed_in": "r²SCAN", "starting_structure": "a calculated one from the Alexandria database"}, "ground_state": {"method": "r²SCAN", "program": "dft", "energy_above_hull_meV_per_atom": 29, "band_gap_eV": 0.0, "band_gap_with_spin_orbit_eV": 0.0, "magnetic_order": "none"}, "notes_on_the_results": {"notes": ["When HSE06 is made self-consistent with spin–orbit coupling, there is still no gap."]}, "run_times": {"this_property": ["HSE06 single point with band energies (8 atoms, 80 k-points, bands at 5 k-points): 35 s on 16 vCPUs (Intel Xeon).", "r²SCAN+SOC single point with band energies (8 atoms, 144 k-points, with a search for the band edges over many further k-points): 30 s on 16 vCPUs (Intel Xeon).", "HSE06+SOC single point with band energies (8 atoms, 80 k-points, bands at 2 k-points): 6.0 min on 16 vCPUs (Intel Xeon).", "Together these used 1.9 vCPU-hours."]}}